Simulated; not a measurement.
{"formula": "Pb2MgReO6", "space_group": "Fm-3m", "property": "magnetic moments under pressure", "method": {"name": "r²SCAN, from cells of slightly less and more volume with the shape and atoms relaxed, at 0 K", "program": "dft", "known_error": "In our tests of r²SCAN on three strongly magnetic metals, the net moment's fall with pressure was within 12% of the measured one in two of them, but three times too small in YFe₂, and in 29 crystals whose d ln m/d ln V was 1 or more, another meta-GGA found no magnetic order in half, and typically differed by a factor of two in the rest."}, "notes": ["The values leave out spin–orbit coupling.", "The remaining notes are on the crystal's structure and ground state.", "Without a U, r²SCAN can turn an insulating oxide or halide with moments into a metal.", "The magnetic orders were compared without spin–orbit coupling, which is strong on Re, and can change which is lowest.", "r²SCAN can give a metal moments that are too large, or that the real one lacks, and can choose the wrong order."], "caution": "The crystal's structure or ground state is in some doubt; see the notes after the results.", "structure": {"cell": {"a": 7.947}, "sites": [["Pb", "8c", 0.25, 0.25, 0.25], ["Mg", "4a", 0, 0, 0], ["Re", "4b", 0.5, 0.5, 0.5], ["O", "24e", 0.2596, 0, 0]], "relaxed_in": "r²SCAN", "starting_structure": "a calculated one from the Materials Cloud three-dimensional crystals database, as copied in the data set Massive Atomic Diversity"}, "values": {"log_moment_slope_with_log_volume": 0.13, "hydrostatic_bulk_modulus_GPa": 148}, "ground_state": {"method": "r²SCAN", "program": "dft", "energy_above_hull_meV_per_atom": 18, "magnetic_order": "ferromagnetic"}, "notes_on_the_results": {"notes": ["With 2% less and more volume (steps of 0.02 in ln V), and the shape and atoms relaxed, in the same magnetic order, the pressure changes by +3.10 and −2.81 GPa, which is a bulk modulus of 148 GPa.", "The integral of the spin density's size, which is 0.11 μB per atom, changes by −0.27% when squeezed and by +0.25% when stretched, so d ln m/d ln V is 0.13. The net moment changes by −0.001 and 0.000 μB per formula unit.", "The remaining notes are on the crystal's structure and ground state.", "The Re ions lie on a symmetry axis and, by a rough count from the net moment, may have their d level partly filled. Uniform strains that split it led to no clearly lower state, but no run started from a Jahn–Teller distortion that alternates from ion to ion. So r²SCAN could have missed a gap that needs such a distortion, or an order of the orbitals or charges."]}, "run_times": {"this_property": ["r²SCAN relaxation in a fixed cell, 3 runs (10 atoms, 9×9×9 k-mesh, spin-polarised): from 9 s (1 step) to 12 s (3 steps) on 16 vCPUs (AMD EPYC), summing to 32 s."]}}